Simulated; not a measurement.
{"formula": "Zn5Se4S", "space_group": "R3m", "property": "surface energy and band edges", "of": {"face": "(1 1 -2 3)", "terminations": ["Zn, with Se at 0.10 Å, Zn at 0.40 Å, Se at 0.50 Å, Zn at 0.80 Å, Se at 0.90 Å, Zn at 1.20 Å and S at 1.29 Å beneath it as cut", "Se, with Zn at 0.10 Å and S at 0.39 Å beneath it as cut"]}, "method": {"name": "r²SCAN on a slab", "program": "dft"}, "notes": ["The cut breaks 8.0 Zn–Se (2.44 to 2.45 Å) and 1.8 Zn–S (2.39 Å) bonds per nm², for the two new faces together.", "The slab's two sides differ, so its energy and stress are their means, and any pair of numbers is in the order of the terminations.", "The slab is bare and stoichiometric. A learned potential (PET-OMat) chose its cut.", "The remaining notes are on the crystal's structure and ground state.", "The gap in r²SCAN is typically 20 to 30% too narrow, by our tests."], "caution": "Some of these results are doubtful; see the notes after them.", "structure": {"cell": {"a": 3.967, "c": 48.6}, "sites": [["Zn", "3a", 0, 0, 0], ["Zn", "3a", 0, 0, 0.1978], ["Zn", "3a", 0, 0, 0.3956], ["Zn", "3a", 0, 0, 0.5988], ["Zn", "3a", 0, 0, 0.7968], ["Se", "3a", 0, 0, 0.1474], ["Se", "3a", 0, 0, 0.5484], ["Se", "3a", 0, 0, 0.7464], ["Se", "3a", 0, 0, 0.9495], ["S", "3a", 0, 0, 0.3476]], "relaxed_in": "r²SCAN", "starting_structure": "a calculated one from the Materials Project", "slab": {"atoms": 90, "thickness_A": 17.7, "surface_cell": {"a": 6.87, "b": 16.36, "gamma": 94.0}}}, "values": {"mean_surface_energy_J_per_m2": null, "ionisation_energy_eV": null, "electron_affinity_eV": null}, "ground_state": {"method": "r²SCAN", "program": "dft", "energy_above_hull_meV_per_atom": 8, "magnetic_order": "none"}, "notes_on_the_results": {"notes": ["As cut, the slab has an electric field inside, from a polar cut or from charge that passes between its sides, and it wasn't relaxed. Another termination of this face needn't have one. Such a field tilts a slab's levels, and makes its energy depend on its thickness. So its figures are unreliable, and none is given as a value."], "on_the_method": {"known_error": "None applies, since it gives no value."}}, "run_times": {"this_property": ["The learned potential PET-OMat, first guess at the structure, which DFT may not use (10 atoms): 9 s on 4 vCPUs (AMD EPYC).", "The learned potential PET-OMat, screening and relaxations of candidate slabs, 4 runs (at most 128 atoms): from 47 s (1 face) to 4.0 min (14 faces) on 16 vCPUs, summing to 7.3 min.", "r²SCAN relaxation in a fixed cell, 4 runs (cell with vacuum): from 59 s (60 atoms, 3 k-points, 4 steps) to 2.1 min (90 atoms, 5 k-points, 4 steps) on 16 vCPUs (Intel Xeon), summing to 5.9 min.", "r²SCAN single point, 16 runs: from 38 s (60 atoms, 4 k-points, cell with vacuum) to 13 min (90 atoms, 32 k-points, cell with vacuum) on 16 vCPUs (Intel Xeon), summing to 74 min.", "r²SCAN single point, 5 runs: from 29 s (10 atoms, 78 k-points) to 1.7 min (60 atoms, 2 k-points, cell with vacuum) on 4 vCPUs (Intel Xeon), summing to 3.7 min.", "r²SCAN single point with band energies, 2 runs (90 atoms, 6 k-points, cell with vacuum): 6.7 min (bands at 17 k-points) and 7.7 min (bands at 15 k-points) on 16 vCPUs (Intel Xeon).", "r²SCAN single point with band energies (10 atoms, 49 k-points, bands at 1 k-point): 12 s on 4 vCPUs (Intel Xeon).", "HSE06 single point, 3 runs: from 25 s (10 atoms, 49 k-points) to 7.6 min (60 atoms, 4 k-points, cell with vacuum) on 16 vCPUs (Intel Xeon), summing to 11 min.", "Together these used 30 vCPU-hours.", "These runs were for 6 cuts of its faces together."]}}